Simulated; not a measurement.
{"formula": "Zr(SO4)2", "space_group": "Pnma", "property": "surface energy and band edges", "of": {"face": "(0 0 1)", "termination": "half a plane of O, with O at 0.67 Å, SO2 at 1.02 Å, O at 1.21 Å, Zr at 1.64 Å, S at 1.76 Å, O at 2.42 Å, 2 O at 2.58 Å, 2 O at 2.97 Å, O at 3.13 Å, S at 3.79 Å, Zr at 3.91 Å, O at 4.34 Å, SO2 at 4.53 Å, O at 4.88 Å and 2 O at 5.52 Å beneath it as cut"}, "method": {"name": "r²SCAN on a slab, with HSE06 for the band edges that are marked so", "program": "dft", "known_error": "In our tests on ten faces, ionisation energies were on average 0.4 eV off in HSE06 and 0.8 in r²SCAN, and up to 1.1 and 1.7 too low (MgO), and seven faces' affinities 0.3 and 0.4 eV off on average, and up to 0.9 and 1.2; the surface energy is untested."}, "notes": ["The band edges are the crystal's own, and leave out the face's states in the gap.", "The cut leaves half of one plane on each side, and a face that ends in a whole plane can have very different values.", "The cut breaks 4.2 Zr–O (2.25 Å) bonds per nm², for the two new faces together.", "The slab is bare and stoichiometric. A learned potential (PET-OMat) chose its cut and starting positions, from which r²SCAN relaxed it, with its middle held. A reconstruction may have been missed.", "The remaining notes are on the crystal's structure and ground state.", "The gap in r²SCAN is typically 20 to 30% too narrow, by our tests."], "structure": {"cell": {"a": 8.628, "b": 5.472, "c": 10.974}, "sites": [["Zr", "4c", 0.2448, 0.25, 0.1038], ["S", "4c", 0.1469, 0.25, 0.4075], ["S", "4c", 0.4989, 0.25, 0.6553], ["O", "4c", 0.0693, 0.25, 0.9675], ["O", "4c", 0.1081, 0.25, 0.747], ["O", "4c", 0.2613, 0.25, 0.3081], ["O", "4c", 0.4879, 0.25, 0.1428], ["O", "8d", 0.1052, 0.5334, 0.1622], ["O", "8d", 0.1672, 0.0297, 0.4825]], "relaxed_in": "r²SCAN", "starting_structure": "a calculated one from the Materials Project", "slab": {"atoms": 88, "thickness_A": 21.9, "surface_cell": {"a": 5.47, "b": 8.63, "gamma": 90.0}}}, "values": {"surface_energy_J_per_m2": 0.31, "ionisation_energy_eV": 8.74, "electron_affinity_eV": 4.45, "ionisation_energy_hse06_eV": 9.62, "electron_affinity_hse06_eV": 4.13, "gap_at_face_eV": 4.11, "empty_surface_states_below_conduction_bottom_eV": 0.17, "tensile_surface_stress_averaged_over_directions_N_per_m": 1.2, "outer_atoms_move_out_from_slab_middle_A": {"O": 0.14}}, "ground_state": {"method": "r²SCAN", "program": "dft", "energy_above_hull_meV_per_atom": 0, "magnetic_order": "none"}, "run_times": {"this_property": ["The learned potential PET-OMat, first guess at the structure, which DFT may not use (44 atoms): 15 s on 4 vCPUs (AMD EPYC).", "The learned potential PET-OMat, screening and relaxations of candidate slabs, 5 runs: from 9 s (at most 128 atoms) to 20 min (at most 200 atoms, 8 faces) on 16 vCPUs (Intel Xeon), summing to 35 min.", "r²SCAN relaxation in a fixed cell, 6 runs (cell with vacuum): from 25 s (44 atoms, 6 k-points, 7 steps) to 3.4 min (220 atoms, 4 k-points, 10 steps) on 16 vCPUs (AMD EPYC), summing to 7.3 min.", "r²SCAN single point, 4 runs (44 atoms): from 23 s (24 k-points) to 47 s (12 k-points, cell with vacuum) on 4 vCPUs (AMD EPYC), summing to 2.2 min.", "r²SCAN single point, 7 runs: from 14 s (44 atoms, 36 k-points) to 1.8 min (220 atoms, 6 k-points, cell with vacuum) on 16 vCPUs (AMD EPYC), summing to 4.9 min.", "r²SCAN single point with band energies, 3 runs (cell with vacuum): from 93 s (88 atoms, 12 k-points, bands at 22 k-points) to 4.0 min (220 atoms, 6 k-points, bands at 14 k-points) on 16 vCPUs (AMD EPYC), summing to 7.4 min.", "r²SCAN single point with band energies, 2 runs (44 atoms, bands at 1 k-point): 18 s (16 k-points) and 22 s (18 k-points) on 4 vCPUs (AMD EPYC).", "HSE06 single point with band energies (44 atoms, 18 k-points, bands at 2 k-points): 52 s on 16 vCPUs (AMD EPYC).", "HSE06 single point, 2 runs (6 k-points, cell with vacuum): 60 s (44 atoms) and 2.1 min (88 atoms) on 16 vCPUs (AMD EPYC).", "Together these used 16 vCPU-hours.", "These runs were for 3 cuts of its faces together."]}}